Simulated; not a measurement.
{"formula": "Ta3VMn4", "space_group": "P4/mmm", "property": "magnetic moments under pressure", "method": {"name": "r²SCAN, from cells of slightly less and more volume with the shape and atoms relaxed, at 0 K", "program": "dft", "known_error": "In our tests of r²SCAN on three strongly magnetic metals, the net moment's fall with pressure was within 12% of the measured one in two of them, but three times too small in YFe₂, and in 29 crystals whose d ln m/d ln V was 1 or more, another meta-GGA found no magnetic order in half, and typically differed by a factor of two in the rest."}, "notes": ["r²SCAN can give V, Cr or Mn moments that are too large, or that the real metal lacks, and may then make it far too soft. In one test, on ten metals in which a third or more of the atoms were of those elements and had at least 1 μB, three bulk moduli were 24 to 43% below the measured ones, and the rest within 18%.", "The values leave out spin–orbit coupling.", "The remaining notes are on the crystal's structure and ground state.", "r²SCAN can give a metal moments that are too large, or that the real one lacks, and can choose the wrong order."], "caution": "Some of these results are doubtful; see the notes after them.", "values": {"log_moment_slope_with_log_volume": 3.36, "hydrostatic_bulk_modulus_GPa": 161}, "structure": {"cell": {"a": 3.043, "c": 12.176}, "sites": [["Ta", "1a", 0, 0, 0], ["Ta", "2g", 0, 0, 0.249], ["V", "1b", 0, 0, 0.5], ["Mn", "2h", 0.5, 0.5, 0.1257], ["Mn", "2h", 0.5, 0.5, 0.3821]], "relaxed_in": "r²SCAN", "starting_structure": "a calculated one from the Alexandria database"}, "ground_state": {"method": "r²SCAN", "program": "dft", "energy_above_hull_meV_per_atom": 53, "magnetic_order": "ferrimagnetic"}, "notes_on_the_results": {"notes": ["With 2% less and more volume (steps of 0.02 in ln V), and the shape and atoms relaxed, in the same magnetic order, the pressure changes by +3.21 and −3.23 GPa, which is a bulk modulus of 161 GPa. Each 1% of volume changes a by 0.29% and c by 0.42%.", "The integral of the spin density's size, which is 1.08 μB per atom, changes by −7.67% when squeezed and by +5.76% when stretched, so d ln m/d ln V is 3.36. The net moment changes by −0.192 and +0.118 μB per formula unit.", "Its elastic constants didn't settle whether the structure is mechanically stable, and these results are for it with its symmetry kept."]}, "run_times": {"this_property": ["r²SCAN relaxation in a fixed cell, 7 runs (8 atoms, 768 k-points, spin-polarised): from 7 s (1 step) to 37 s (3 steps) on 16 vCPUs, summing to 2.8 min."]}}